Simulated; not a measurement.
{"formula": "Tl2MnV2Se6", "space_group": "C2/m", "property": "band gap", "method": {"name": "HSE06, without phonons or spin–orbit coupling", "program": "dft", "known_error": "In our tests HSE06 left no gap in two magnets that are measured to have one of about 1 eV or more."}, "notes": ["The calculation keeps the crystal's symmetry, so it could miss a gap that needs orbitals or charges to order, or atoms to pair.", "The remaining notes are on the crystal's structure and ground state.", "Without a U, r²SCAN+rVV10 can turn an insulating sulfide or selenide with moments into a metal, as r²SCAN did GaV₄S₈ in our tests, though most such metals had no gap in HSE06 either.", "r²SCAN+rVV10 can give a metal moments that are too large, or that the real one lacks, and can choose the wrong order."], "structure": {"cell": {"a": 6.457, "b": 10.893, "c": 7.839, "beta": 104.81}, "sites": [["Tl", "4g", 0, 0.1811, 0], ["Mn", "2c", 0, 0, 0.5], ["V", "4h", 0, 0.3462, 0.5], ["Se", "4i", 0.2696, 0, 0.3034], ["Se", "8j", 0.219, 0.1672, 0.6796]], "relaxed_in": "r²SCAN+rVV10", "starting_structure": "a calculated one from the Alexandria database"}, "values": {"band_gap_eV": 0.0}, "ground_state": {"method": "r²SCAN+rVV10", "program": "dft", "energy_above_hull_meV_per_atom": 37, "band_gap_eV": 0.0, "band_gap_with_spin_orbit_eV": 0.0, "magnetic_order": "ferromagnetic"}, "notes_on_the_results": {"notes": ["It isn't counted as a half-metal in HSE06: the minority spin has a gap of 1.48 eV, but the Fermi level lies at or beyond its lower edge."]}, "run_times": {"this_property": ["HSE06 single point with band energies, 2 runs (11 atoms, 63 k-points, bands at 11 k-points, spin-polarised): 94 s to 3.0 min each on 16 vCPUs (Intel Xeon).", "PBEsol+U single point, 6 runs (11 atoms, 12 k-points, spin-polarised): 7 to 14 s each on 4 vCPUs (Intel Xeon), summing to 67 s.", "PBEsol+U search for the lowest filling of the orbitals (11 atoms, 12 k-points, spin-polarised, light settings): 1.8 min on 4 vCPUs (Intel Xeon).", "Together these used 85 vCPU-minutes."]}}